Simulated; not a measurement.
{"formula": "AgScHfS4", "space_group": "Imma", "property": "Seebeck coefficient against doping and temperature", "of": {"carriers": "holes"}, "method": {"name": "Boltzmann equation at a constant relaxation time, on r²SCAN's bands with spin–orbit coupling", "program": "The DFT code and BoltzTraP2 26.3.1", "known_error": "In our tests on 18 doped crystals with gaps under 1 eV in r²SCAN, it missed 76 measured coefficients by 24 μV/K in the median, and nine in ten by under 100."}, "notes": ["BoltzTraP2 interpolated the bands from 154 k-points that symmetry leaves distinct, and misses further points near the edges by about 3 meV.", "Each mass is that of one parabolic band with as many holes and the same conductivity or Seebeck coefficient. Those are of the holes alone, and count the undoped crystal's own among them.", "The values without an axis are for grains of all orientations side by side.", "While one sign of carrier conducts, the coefficient depends on how the relaxation time changes with energy, and not on its length. The second set of values has scattering in proportion to the density of states, which in doped crystals missed measurements by more, nearly always falling short, and sometimes had the wrong sign.", "Doping only moves the Fermi level in the static crystal's bands, which is crude at 10²¹ per cm³. Phonon drag and polarons are left out, and whether the crystal can be so doped or so heated isn't calculated.", "The remaining notes are on the crystal's structure and ground state.", "r²SCAN puts Cu's and Ag's filled d levels too high, so such a compound's gap is typically 0.6 to 1.1 eV too narrow, and can close."], "caution": "Some of these results are doubtful; see the notes after them.", "structure": {"cell": {"a": 7.532, "b": 7.59, "c": 10.718}, "sites": [["Ag", "4e", 0, 0.25, 0.6216], ["Sc", "4a", 0, 0, 0], ["Hf", "4c", 0.25, 0.25, 0.25], ["S", "8h", 0, 0.021, 0.2432], ["S", "8i", 0.2313, 0.25, 0.0139]], "relaxed_in": "r²SCAN", "starting_structure": "a calculated one from the Alexandria database"}, "values": {"net_doping_per_cm3": [1e+18, 1e+19, 1e+20, 1e+21], "seebeck_coefficient_microvolt_per_K": {"300 K": [466, 277, 139, 55], "600 K": [615, 419, 240, 101], "900 K": [607, 492, 302, 134]}, "seebeck_coefficient_with_scattering_by_density_of_states_microvolt_per_K": {"300 K": [378, 188, 50, 30], "600 K": [499, 304, 134, 53], "900 K": [420, 382, 200, 75]}, "seebeck_coefficient_by_axis_microvolt_per_K": {"a": {"300 K": [447, 257, 115, 50], "600 K": [586, 390, 215, 94], "900 K": [582, 469, 282, 126]}, "b": {"300 K": [529, 340, 193, 61], "600 K": [675, 478, 286, 109], "900 K": [613, 528, 332, 143]}, "c": {"300 K": [482, 292, 147, 55], "600 K": [624, 428, 245, 101], "900 K": [637, 496, 304, 135]}}, "conductivity_over_relaxation_time_1e18_per_ohm_m_s": {"300 K": [0.047, 0.46, 3.9, 33], "600 K": [0.039, 0.38, 3.6, 32], "900 K": [0.038, 0.35, 3.4, 31]}, "conductivity_over_relaxation_time_by_axis_1e18_per_ohm_m_s": {"a": {"300 K": [0.085, 0.81, 6.0, 37], "600 K": [0.057, 0.56, 5.0, 36], "900 K": [0.05, 0.45, 4.3, 34]}, "b": {"300 K": [0.016, 0.16, 2.0, 30], "600 K": [0.022, 0.23, 2.4, 29], "900 K": [0.028, 0.25, 2.6, 27]}, "c": {"300 K": [0.04, 0.4, 3.8, 33], "600 K": [0.036, 0.36, 3.5, 32], "900 K": [0.036, 0.34, 3.3, 30]}}, "undoped_seebeck_coefficient_microvolt_per_K": {"600 K": -124, "900 K": -72}, "undoped_seebeck_coefficient_with_scattering_by_density_of_states_microvolt_per_K": {"600 K": -486, "900 K": -312}, "undoped_seebeck_coefficient_by_axis_microvolt_per_K": {"a": {"600 K": -80, "900 K": -96}, "b": {"600 K": -397, "900 K": -174}, "c": {"600 K": 111, "900 K": 85}}, "undoped_conductivity_over_relaxation_time_1e18_per_ohm_m_s": {"600 K": 0.00034, "900 K": 0.017}, "undoped_conductivity_over_relaxation_time_by_axis_1e18_per_ohm_m_s": {"a": {"600 K": 0.00047, "900 K": 0.022}, "b": {"600 K": 0.00029, "900 K": 0.015}, "c": {"600 K": 0.00025, "900 K": 0.013}}, "undoped_carriers_of_each_sign_per_cm3": {"600 K": 3700000000000000.0, "900 K": 2.1e+17}, "fermi_level_below_the_valence_band_top_eV": {"300 K": [-0.07, -0.01, 0.08, 0.25], "600 K": [-0.22, -0.1, 0.04, 0.24], "900 K": [-0.39, -0.22, -0.03, 0.22]}, "conductivity_mass_in_electron_masses": {"300 K": [0.6, 0.62, 0.72, 0.84], "600 K": [0.73, 0.74, 0.77, 0.87], "900 K": [0.81, 0.81, 0.83, 0.92]}, "seebeck_mass_in_electron_masses": {"300 K": [0.81, 0.84, 1.2, 1.9], "600 K": [1.3, 1.3, 1.5, 1.8], "900 K": [1.5, 1.5, 1.6, 1.7]}, "highest_power_factor_over_relaxation_time_1e10_W_per_m_K2_s": {"300 K": 11, "600 K": 34, "900 K": 55}, "doping_at_that_power_factor_per_cm3": {"300 K": 5e+20, "600 K": 7e+20, "900 K": 8e+20}, "seebeck_coefficient_at_that_power_factor_microvolt_per_K": {"300 K": 80, "600 K": 120, "900 K": 147}, "with_a_coefficient_of_at_least_100_microvolt_per_K": {"highest_power_factor_over_relaxation_time_1e10_W_per_m_K2_s": {"300 K": 11}, "doping_at_that_power_factor_per_cm3": {"300 K": 3e+20}, "seebeck_coefficient_at_that_power_factor_microvolt_per_K": {"300 K": 100}}, "gap_of_these_bands_eV": 0.97}, "ground_state": {"method": "r²SCAN", "program": "dft", "energy_above_hull_meV_per_atom": 0, "magnetic_order": "none"}, "notes_on_the_results": {"notes": ["The undoped crystal's own electrons and holes change the coefficient by 10 μV/K or more up to 10¹⁸ per cm³ at 900 K, and the second set's often at heavier doping and lower temperature too. Those values hang on the gap, and on giving electrons and holes the same relaxation time. r²SCAN usually makes a gap too narrow. HSE06 gives these bands a gap of 1.55 eV.", "The bands have a gap of 0.97 eV, against a gap of 0.97 eV without spin–orbit coupling.", "Within 0.3 eV of their top, the valence bands have maxima at Γ (one valley) and at Γ (one valley, 0.08 eV lower).", "The undoped values hang on the gap, and the coefficient above all on the assumption that electrons and holes have the same relaxation time. At 600 K they hold only for a perfect crystal, since a real one's defects can outnumber so few carriers. At 300 K the gap is too wide for the sums to give them.", "The highest power factor is sought among the dopings of 10¹⁷ to 10²¹ per cm³ that give the coefficient the carriers' own sign, and leave the Fermi level within 0.5 eV of the gap. At 300 K its coefficient is under 100 μV/K in size, so the carriers' own conduction of heat would leave a poor thermoelectric."]}, "run_times": {"this_property": ["r²SCAN+SOC single point with band energies, 3 runs (14 atoms, 72 k-points): from 21 s (bands at 27 k-points) to 48 s (bands at 99 k-points) on 16 vCPUs (AMD EPYC), summing to 99 s.", "BoltzTraP2, band interpolation and Boltzmann transport (14 atoms, 9 bands, 154 irreducible k-points): 3 s on 4 vCPUs (Intel Xeon).", "BoltzTraP2, band interpolation and search for valleys (14 atoms, 9 bands, 154 irreducible k-points): 2 s on 4 vCPUs (Intel Xeon).", "Together these used 27 vCPU-minutes."]}}